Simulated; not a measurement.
{"material": "amorphous SiO₂/largely crystalline HfO₂ with an oxide layer of Be, at 3.6×10¹⁴ cations/cm²", "family": "thinner and thicker dipole layers between amorphous silica and largely crystalline hafnia", "design": {"dopant": "Be", "codopant": null, "share": 50, "cations": 4}, "added_cations_1e14_per_cm2": {"Be": 3.63}, "method": "Learned potentials made this structure. NEP89 quenched the two films, and PET-MAD relaxed them, and then, with every mass set to 25 u, melted the middle of the stack at 5000 K, held it at 3200 K for 4.5 ps, cooled it to 1400 K in 9 ps and then to 100 K, and relaxed it. r²SCAN at 500 eV (PAW, Γ point, dipole correction) then relaxed it for up to 12 steps, towards 0.12 eV/Å. Atoms tagged 0 stayed where the potentials put them, and those tagged 2 moved as one body. The undoped stacks' and crystalline oxides' values were calculated beforehand in the DFT code, with the same PAW files. A threshold shift is the vacuum step of a blank, which is the same stack with a layer of HfO₂, less this stack's. The blank's layer has as many cations as this one. What HSE06 adds to the blank is taken from a blank with eight. No cell was tested for whether bonds still join the silica to the hafnia.", "check_against_measurements": "At this dose the method failed its check. With La, Al and Y, mean shifts from the blank were 0.165 V off, where predicting no shift gives 0.166, though the three came out in the measured order. From the stack with no layer, which wasn't the check's zero, they were 0.05 V off. The measured values were interpolated or scaled from other doses, and the other elements and quantities are unchecked at this one. No measured shift was compared for Be.", "limits": "There is no silicon channel, gate metal or fixed charge, and the layer was put at the interface by hand. The potentials have no explicit long-range electrostatics. PET-MAD's energies favour large dipoles more than r²SCAN's do, so it probably exaggerates differences between layers. The slab's free faces can set its gap. The melt's height is fixed by an assumed volume for each oxide, which the added thickness mostly repeats.", "note": "This is one small glass. Its step scatters from glass to glass by 0.6 to 1.2 V, depending on the layer, so only the mean of many is a prediction. A state's shares are as the DFT code divides it among the atoms, and another division would give other shares.", "zero_of_the_shifts": "The blank only adds HfO₂ to HfO₂, which should shift nothing, yet its vacuum step lies 0.21 ± 0.05 V from that of the stack with no layer, for an unknown cause. So the zero of these shifts is unsure by about that much, and those from the blank were mostly more negative than the measured ones.", "threshold_shift_of_all_cells_V": {"mean": 0.007, "standard_error": 0.064, "cells": 128, "mean_from_the_stack_with_no_layer": 0.22}, "r2SCAN": {"vacuum_step_hafnia_less_silica_eV": -1.202, "slab_gap_eV": 4.266, "highest_filled_state_shares": {"O": 0.95, "Si": 0.0, "Hf": 0.05, "Be": 0.0}, "lowest_empty_state_shares": {"O": 0.42, "Si": 0.0, "Hf": 0.58, "Be": 0.0}, "threshold_shift_V": 0.282, "largest_force_left_eV_per_angstrom": 0.094, "dopants": {"Be": {"effective_coordination_number": 3.23, "oxygen_bond_angstrom": 1.567, "share_of_its_oxygens_on_Si": 0.2, "share_of_its_oxygens_on_Hf": 0.9}}, "Si_O_Si_bridges": 43, "oxygens_on_one_Si": 10, "O_O_bonds": 0}, "structure_from_the_learned_potentials": {"cell_angstrom": [10.5, 10.5, 27.0], "elements": "O Si O Si O O O O O O Si O Si O O O O Si O Si O O O Si O O Si O O O O Si Si Si O O Si O Si O O O O O O O Si Si Si O Si O Si Si O Si O O O O Si O Si Si O O O O O O Si O O Hf O O Hf Hf Hf Hf O Hf O O Hf O Hf Hf Hf Hf O Hf O O O Hf O O Hf Hf O O O O O O O O O O O Hf Hf O O O O O Hf O Hf Hf O Hf Hf O O O Hf O O O O O O O Hf O O O O O O O Be O O Be Be O Be O", "tags": "01110011101001001010010001100110000011100011000111010000011110111111101121121222211212222111122112211222212212121121222121121112222112111112121111111111", "positions_angstrom": [[3.092, 1.121, 7.603], [0.598, 8.159, 11.765], [5.459, 6.137, 9.517], [5.857, 9.287, 10.848], [2.183, 6.984, 5.812], [3.866, 6.94, 7.853], [1.839, 2.224, 9.605], [10.445, 7.662, 10.355], [2.707, 0.8, 11.574], [9.058, 6.115, 8.521], [2.802, 9.872, 10.732], [5.565, 9.463, 7.445], [1.804, 0.98, 8.569], [0.27, 5.062, 10.223], [3.583, 2.873, 5.789], [0.832, 9.074, 6.451], [6.884, 2.109, 10.585], [8.568, 6.41, 7.011], [1.931, 10.097, 9.401], [7.041, 9.083, 8.007], [3.903, 4.361, 8.086], [0.356, 6.982, 12.842], [1.005, 6.893, 8.124], [4.42, 4.039, 6.572], [9.868, 6.897, 6.122], [5.556, 8.094, 11.966], [6.487, 1.431, 12.05], [9.535, 0.22, 5.443], [8.294, 2.97, 8.072], [0.808, 2.862, 11.915], [4.37, 9.698, 10.384], [8.001, 0.454, 5.975], [0.483, 0.132, 6.177], [3.167, 1.306, 5.998], [6.786, 10.088, 5.237], [8.024, 4.979, 6.388], [3.686, 4.977, 11.7], [7.346, 6.372, 11.618], [6.822, 7.387, 12.759], [7.524, 7.674, 7.253], [7.779, 2.079, 5.797], [0.487, 0.898, 7.624], [6.827, 8.886, 9.603], [7.987, 8.322, 13.293], [7.997, 10.326, 7.504], [5.934, 3.531, 6.779], [3.774, 6.914, 6.208], [7.922, 3.025, 9.694], [2.153, 2.324, 11.196], [2.201, 8.577, 11.501], [7.532, 3.424, 6.72], [5.305, 4.791, 11.679], [3.947, 5.738, 8.959], [5.308, 9.598, 5.848], [4.627, 8.132, 5.497], [0.841, 7.464, 6.6], [4.285, 0.281, 5.431], [7.344, 4.5, 9.882], [6.703, 10.352, 11.697], [10.402, 9.519, 12.306], [8.157, 1.651, 14.762], [4.343, 5.45, 5.744], [10.46, 6.404, 9.324], [6.37, 5.467, 10.669], [9.339, 2.867, 10.412], [9.474, 4.585, 12.538], [3.196, 3.439, 11.673], [3.076, 5.632, 10.3], [7.587, 1.763, 13.246], [1.712, 0.873, 5.366], [10.208, 3.914, 11.276], [5.038, 1.629, 12.652], [3.784, 3.122, 19.756], [4.469, 6.989, 17.578], [3.325, 5.998, 12.886], [8.984, 8.369, 21.71], [9.303, 9.652, 13.915], [10.281, 3.118, 21.339], [2.37, 8.37, 20.238], [5.033, 3.118, 21.34], [6.504, 10.118, 19.948], [6.892, 10.262, 17.342], [4.977, 4.755, 17.554], [9.033, 6.617, 19.753], [1.435, 8.134, 16.207], [8.984, 1.371, 21.71], [10.281, 6.617, 21.338], [10.282, 10.117, 21.339], [7.618, 1.368, 20.235], [3.853, 7.692, 13.838], [2.752, 8.28, 18.024], [3.908, 2.996, 17.647], [2.103, 8.498, 14.245], [9.033, 10.117, 19.753], [3.735, 8.371, 21.714], [8.942, 3.097, 17.594], [0.046, 7.672, 17.583], [3.734, 4.875, 21.714], [2.368, 4.871, 20.239], [1.226, 4.526, 16.657], [6.062, 6.834, 14.101], [0.925, 4.868, 21.761], [3.734, 1.371, 21.713], [8.984, 4.87, 21.711], [1.256, 6.62, 19.95], [8.574, 6.273, 15.365], [9.034, 3.118, 19.752], [6.178, 8.367, 21.758], [9.751, 1.187, 14.479], [6.506, 3.118, 19.95], [0.574, 3.903, 14.642], [5.032, 10.117, 21.34], [10.117, 5.671, 14.08], [7.806, 8.534, 18.012], [6.177, 1.368, 21.761], [0.228, 2.527, 16.876], [1.255, 3.118, 19.951], [1.256, 10.12, 19.95], [7.619, 4.868, 20.235], [5.117, 1.136, 17.309], [2.368, 1.369, 20.239], [8.901, 6.765, 17.557], [10.005, 4.917, 17.548], [7.618, 8.369, 20.235], [3.604, 10.243, 17.648], [2.53, 4.74, 18.116], [3.659, 7.132, 15.812], [3.784, 10.119, 19.755], [5.032, 6.617, 21.339], [6.504, 6.618, 19.948], [3.784, 6.621, 19.754], [10.241, 8.873, 15.322], [2.335, 10.087, 16.124], [0.926, 8.368, 21.762], [4.153, 9.744, 13.773], [2.695, 3.08, 16.052], [1.119, 2.045, 15.038], [7.818, 1.382, 18.104], [1.057, 6.196, 15.549], [0.926, 1.367, 21.763], [2.489, 1.047, 14.034], [6.177, 4.867, 21.761], [7.665, 4.759, 18.089], [2.65, 1.442, 18.2], [7.021, 6.554, 15.31], [5.235, 8.947, 17.434], [8.054, 2.902, 15.749], [6.403, 5.141, 17.363], [3.896, 0.753, 13.19], [7.619, 0.208, 15.449], [2.714, 10.002, 14.526], [6.424, 6.556, 16.736]]}, "structure_after_r2SCAN": {"cell_angstrom": [10.5, 10.5, 27.0], "elements": "O Si O Si O O O O O O Si O Si O O O O Si O Si O O O Si O O Si O O O O Si Si Si O O Si O Si O O O O O O O Si Si Si O Si O Si Si O Si O O O O Si O Si Si O O O O O O Si O O Hf O O Hf Hf Hf Hf O Hf O O Hf O Hf Hf Hf Hf O Hf O O O Hf O O Hf Hf O O O O O O O O O O O Hf Hf O O O O O Hf O Hf Hf O Hf Hf O O O Hf O O O O O O O Hf O O O O O O O Be O O Be Be O Be O", "tags": "01110011101001001010010001100110000011100011000111010000011110111111101121121222211212222111122112211222212212121121222121121112222112111112121111111111", "positions_angstrom": [[3.092, 1.121, 7.603], [0.682, 8.188, 11.672], [5.466, 6.13, 9.494], [5.892, 9.345, 10.81], [2.183, 6.984, 5.812], [3.866, 6.94, 7.853], [1.825, 2.24, 9.581], [10.47, 7.664, 10.308], [2.744, 0.809, 11.488], [9.058, 6.115, 8.521], [2.859, 9.887, 10.664], [5.565, 9.463, 7.445], [1.804, 0.98, 8.569], [0.293, 5.023, 10.163], [3.583, 2.873, 5.789], [0.832, 9.074, 6.451], [6.845, 2.106, 10.465], [8.568, 6.41, 7.011], [1.945, 10.083, 9.36], [7.041, 9.083, 8.007], [3.903, 4.361, 8.086], [0.463, 7.015, 12.742], [1.005, 6.893, 8.124], [4.42, 4.039, 6.572], [9.868, 6.897, 6.122], [5.583, 8.145, 11.909], [6.514, 1.492, 11.96], [9.535, 0.22, 5.443], [8.294, 2.97, 8.072], [0.81, 2.835, 11.891], [4.426, 9.758, 10.303], [8.001, 0.454, 5.975], [0.483, 0.132, 6.177], [3.167, 1.306, 5.998], [6.786, 10.088, 5.237], [8.024, 4.979, 6.388], [3.717, 4.972, 11.687], [7.359, 6.409, 11.546], [6.88, 7.448, 12.674], [7.524, 7.674, 7.253], [7.779, 2.079, 5.797], [0.487, 0.898, 7.624], [6.874, 8.9, 9.6], [8.067, 8.382, 13.157], [7.997, 10.326, 7.504], [5.934, 3.531, 6.779], [3.774, 6.914, 6.208], [7.929, 3.03, 9.669], [2.165, 2.326, 11.167], [2.3, 8.559, 11.409], [7.532, 3.424, 6.72], [5.334, 4.765, 11.638], [3.947, 5.738, 8.959], [5.308, 9.598, 5.848], [4.627, 8.132, 5.497], [0.841, 7.464, 6.6], [4.285, 0.281, 5.431], [7.386, 4.512, 9.874], [6.736, 10.4, 11.67], [10.504, 9.57, 12.175], [8.257, 1.755, 14.578], [4.343, 5.45, 5.744], [10.467, 6.388, 9.306], [6.388, 5.468, 10.636], [9.324, 2.836, 10.421], [9.499, 4.631, 12.466], [3.189, 3.448, 11.669], [3.087, 5.63, 10.3], [7.654, 1.896, 13.082], [1.712, 0.873, 5.366], [10.219, 3.899, 11.236], [5.083, 1.714, 12.582], [3.925, 3.236, 19.549], [4.58, 7.083, 17.405], [3.391, 6.004, 12.866], [9.125, 8.482, 21.504], [9.37, 9.747, 13.76], [10.422, 3.231, 21.132], [2.511, 8.484, 20.031], [5.174, 3.232, 21.133], [6.646, 10.232, 19.742], [7.003, 10.358, 17.151], [5.108, 4.834, 17.349], [9.174, 6.73, 19.546], [1.523, 8.231, 16.055], [9.125, 1.484, 21.504], [10.422, 6.731, 21.132], [10.423, 10.23, 21.133], [7.759, 1.481, 20.028], [3.92, 7.765, 13.699], [2.866, 8.392, 17.848], [4.045, 3.087, 17.425], [2.175, 8.585, 14.088], [9.174, 10.23, 19.546], [3.876, 8.484, 21.507], [9.063, 3.197, 17.402], [0.161, 7.769, 17.421], [3.876, 4.988, 21.508], [2.51, 4.984, 20.032], [1.353, 4.627, 16.48], [6.137, 6.906, 14.013], [1.066, 4.982, 21.554], [3.876, 1.485, 21.506], [9.126, 4.983, 21.504], [1.397, 6.733, 19.743], [8.654, 6.371, 15.229], [9.176, 3.232, 19.545], [6.319, 8.481, 21.552], [9.84, 1.281, 14.287], [6.647, 3.231, 19.743], [0.665, 4.001, 14.492], [5.173, 10.231, 21.133], [10.189, 5.742, 13.97], [7.941, 8.649, 17.802], [6.318, 1.481, 21.554], [0.342, 2.612, 16.704], [1.396, 3.232, 19.744], [1.397, 10.234, 19.744], [7.76, 4.981, 20.028], [5.231, 1.243, 17.099], [2.509, 1.483, 20.032], [9.013, 6.869, 17.374], [10.125, 5.01, 17.352], [7.759, 8.482, 20.029], [3.719, 10.348, 17.451], [2.669, 4.861, 17.915], [3.748, 7.22, 15.658], [3.925, 10.233, 19.548], [5.173, 6.731, 21.132], [6.646, 6.731, 19.741], [3.925, 6.734, 19.548], [10.316, 8.97, 15.146], [2.408, 10.181, 15.964], [1.068, 8.482, 21.556], [4.245, 9.821, 13.684], [2.803, 3.179, 15.855], [1.207, 2.142, 14.87], [7.935, 1.481, 17.901], [1.161, 6.298, 15.389], [1.068, 1.481, 21.556], [2.573, 1.12, 13.898], [6.318, 4.98, 21.554], [7.786, 4.861, 17.892], [2.782, 1.554, 17.995], [7.11, 6.657, 15.191], [5.348, 9.05, 17.242], [8.17, 3.006, 15.562], [6.52, 5.251, 17.19], [3.991, 0.816, 13.138], [7.718, 0.308, 15.251], [2.785, 10.07, 14.386], [6.529, 6.678, 16.607]]}, "run_times": ["melt and quench of 2 cells with the learned potential PET-MAD, 64 runs (152 atoms): 2,042 to 4,110 s each on 4 vCPUs (AMD EPYC, Intel Xeon).", "r²SCAN relaxation, 128 runs (152 atoms): 95 to 919 s each on 16 vCPUs (AMD EPYC, Intel Xeon).", "HSE06 single point, 4 runs (152 atoms): 384 to 696 s each on 16 vCPUs (AMD EPYC, Intel Xeon)."]}